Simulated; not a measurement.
{"formula": "PoF4", "space_group": "I4_1/amd", "property": "effective masses", "method": {"name": "r²SCAN without spin–orbit coupling or phonons, as the bare bands' conductivity masses, averaged over each edge's carriers at 300 K", "program": "The DFT code and BoltzTraP2 26.3.1", "known_error": "Without spin–orbit coupling, masses in compounds of Tl, Pb, Bi, Po or At can be far off, and in our tests on two lead chalcogenides were about four times the measured ones or more."}, "notes": ["A carrier's mass is the harmonic mean over directions.", "The distance to the next band is the least at one k-point, among the states within 0.1 eV of the edge.", "Spin–orbit coupling on its heavy atoms can change the masses markedly.", "Coordinates of k are in the reciprocal axes of the conventional cell.", "The remaining notes are on the crystal's structure and ground state.", "Nearly all the compounds of Po from which the hull is built are copies of like elements' compounds, so a missing competing phase is likelier than usual.", "Without spin–orbit coupling, the gap in r²SCAN of a compound of Pb, Bi or Po can be far wider than the real one, as it is in PbTe and Bi₂Te₃.", "With spin–orbit coupling a gap in r²SCAN is usually too narrow, so it needn't be nearer the real one than the gap without."], "values": {"electron_mass_mₑ": 2.2, "electron_masses_by_direction_mₑ": {"in the ab plane": 1.8, "along c": 3.7}, "electron_density_of_states_mass_mₑ": 3.5, "effective_density_of_conduction_states_at_300_K_per_cm3": 1.7e+20, "conduction_bottom_at": "near k = (0, 0, 0.2)", "distance_to_the_next_conduction_band_eV": 1.08, "hole_mass_mₑ": 3.0, "hole_masses_by_direction_mₑ": {"in the ab plane": 2.5, "along c": 4.9}, "hole_density_of_states_mass_mₑ": 7.2, "effective_density_of_valence_states_at_300_K_per_cm3": 4.9e+20, "valence_top_at": "near k = (0.29, 0.29, 0)", "distance_to_the_next_valence_band_eV": 0.47}, "structure": {"origin_choice": 2, "cell": {"a": 6.955, "c": 5.887}, "sites": [["Po", "4a", 0, 0.75, 0.125], ["F", "16h", 0, 0.062, 0.1939]], "relaxed_in": "r²SCAN", "starting_structure": "a guess, made by putting other elements into another crystal's structure, with its cell estimated from like compounds, by learned potentials and a fit to DFT's volumes"}, "ground_state": {"method": "r²SCAN", "program": "dft", "energy_above_hull_meV_per_atom": 51, "magnetic_order": "none"}, "notes_on_the_results": {"notes": ["The remaining notes are on the crystal's structure and ground state.", "The crystal lies 51 meV per atom above another structure of this formula, one built by analogy with a form of ZrF₄, in space group P2_1/c."]}, "run_times": {"this_property": ["r²SCAN single point with band energies, 3 runs (10 atoms, 4×4×4 k-mesh): from 6 s (bands at 1 k-point) to 11 s (bands at 77 k-points) on 4 vCPUs (Intel Xeon), summing to 26 s.", "r²SCAN single point with band energies, 4 runs (10 atoms, 4×4×4 k-mesh): from 13 s (bands at 202 k-points) to 19 s (bands at 320 k-points) on 16 vCPUs (Intel Xeon), summing to 60 s.", "BoltzTraP2, band interpolation and Boltzmann transport (10 atoms, 3 bands, 536 irreducible k-points): 22 s on 4 vCPUs (AMD EPYC).", "Together these used 19 vCPU-minutes."]}}